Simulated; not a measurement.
{"series": "recombinative desorption, as the site changes (reaction: Cl* + H* → HCl(g); crystal: Si; face: (001)-2×1; cover of the other sites: H; a guest atom: with one Ga atom in the nearest like top site that isn't bonded to the site)", "what_changes": "the site", "about": "These values are gathered from the members' own records, and the series may have further members that aren't given here. A pair of members is compared in the methods that have both. The methods disagree on it if two put it in opposite orders, each by more than any stated margin, and it's otherwise too close to tell if one is within that margin. Signs are counted likewise. A percentage is null where the mean size is within the margin. Agreement between methods doesn't show that they're right.", "quantities": [{"quantity": "the reaction energy, in eV", "methods_and_checks": ["Plane-wave PAW DFT on slabs in the DFT code, with no zero-point terms. A learned potential proposed the structures, r²SCAN+rVV10 converged them, and any other method is a single point on those. This sort of step missed our check against measurements. Against 6 measured barriers to the desorption of H₂ from Si, Ge and diamond, and of HCl and HBr from Ge, with zero-point terms added and the lowest of our mechanisms for each, r²SCAN+rVV10 was off by 0.33 eV on average (15% of their mean size), and too high in 4. On the same structures the error was 0.34 eV (15%) in HSE06-D3(BJ), 0.43 eV (19%) in rev-vdW-DF2, 0.49 eV (21%) in RPBE. Of 8 differences over 0.3 eV between those cases, r²SCAN+rVV10 had the right sign in 8, and was off by 0.63 eV (39%) on average. Most of the references rest on desorption peaks with an assumed prefactor, and are uncertain by about 15%. The largest misses, on diamond, are each for one mechanism. RPBE has no dispersion term, so can put a state that dispersion binds, as it does a large adsorbed molecule, far too high. The methods' agreement is therefore also counted without it."], "members": [{"member": "at neighbouring atoms of two dimers in one row (Si–Cl and Si–H)", "r²SCAN+rVV10": 3.16, "HSE06-D3(BJ)": 3.15, "rev-vdW-DF2": 3.09, "RPBE": 2.75}, {"member": "at the two atoms of one dimer (Si–Cl and Si–H)", "note": "Its own record lists a doubt.", "r²SCAN+rVV10": 3.03, "HSE06-D3(BJ)": 2.99, "rev-vdW-DF2": 2.77, "RPBE": 2.46}], "agreement": {"margin": 0.03, "all methods but RPBE": {"on_each_member's_sign": {"agree": 2, "disagree": 0}, "on_each_pair's_order": {"agree": 1, "disagree": 0}}, "all methods": {"on_each_member's_sign": {"agree": 2, "disagree": 0}, "on_each_pair's_order": {"agree": 1, "disagree": 0}}, "HSE06-D3(BJ) against r²SCAN+rVV10": {"on_each_member's_sign": {"agree": 2, "disagree": 0}, "on_each_pair's_order": {"agree": 1, "disagree": 0}, "mean_difference": -0.025, "mean_absolute_difference_as_percent_of_the_mean_size": 0.8, "mean_absolute_difference_in_changes_between_members_as_percent_of_their_mean_size": 23.1}, "rev-vdW-DF2 against r²SCAN+rVV10": {"on_each_member's_sign": {"agree": 2, "disagree": 0}, "on_each_pair's_order": {"agree": 1, "disagree": 0}, "mean_difference": -0.165, "mean_absolute_difference_as_percent_of_the_mean_size": 5.3, "mean_absolute_difference_in_changes_between_members_as_percent_of_their_mean_size": 146.2}, "RPBE against r²SCAN+rVV10": {"on_each_member's_sign": {"agree": 2, "disagree": 0}, "on_each_pair's_order": {"agree": 1, "disagree": 0}, "mean_difference": -0.49, "mean_absolute_difference_as_percent_of_the_mean_size": 15.8, "mean_absolute_difference_in_changes_between_members_as_percent_of_their_mean_size": 123.1}}}]}